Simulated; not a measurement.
{"series": "Ions by the loss of H from NHClₙ, in the gas", "what_changes": "the number of Cl ligands, n", "about": "These values are gathered from the members' own records, and the series may have further members that aren't given here. A pair of members is compared in the methods that have both. The methods disagree on it if two put it in opposite orders, each by more than any stated margin, and it's otherwise too close to tell if one is within that margin. Signs are counted likewise. A percentage is null where the mean size is within the margin. Agreement between methods doesn't show that they're right.", "quantities": [{"quantity": "the threshold at 0 K of dissociative attachment, with the electron on what is lost, in eV", "methods_and_checks": ["A threshold is the least energy that an electron has to bring for the parts at rest, with no barrier or resonance calculated, and a negative one means that the step gives out energy. Single points in PySCF, in a triple-zeta basis with diffuse functions (quadruple zeta for CCSD(T)), on ωB97X-D3(BJ) structures, with a shared spin–orbit shift and, unless the value is vertical, zero-point energy. A member may never have been made. Each ion has the lowest form that any start reached. Other isomers weren't searched for, and may lie lower. Thresholds of attachment aren't checked against measurements."], "members": [{"member": "e⁻ + NH → N + H⁻", "ωB97M-V": 2.69, "PBE0-D3(BJ)": 2.89, "r²SCAN-D4": 2.75, "B2GP-PLYP-D3(BJ)": 2.84, "CCSD(T)": 2.61}, {"member": "e⁻ + NHCl → NCl + H⁻", "ωB97M-V": 2.55, "PBE0-D3(BJ)": 2.63, "r²SCAN-D4": 2.5, "B2GP-PLYP-D3(BJ)": 2.71, "CCSD(T)": 2.57}, {"member": "e⁻ + NHCl2 → NCl2 + H⁻", "ωB97M-V": 2.62, "PBE0-D3(BJ)": 2.59, "r²SCAN-D4": 2.39, "B2GP-PLYP-D3(BJ)": 2.78, "CCSD(T)": 2.65}], "agreement": {"margin": 0.05, "all methods": {"on_each_member's_sign": {"agree": 3, "disagree": 0}, "on_each_pair's_order": {"agree": 0, "disagree": 1, "too_close_to_tell": 2}}, "PBE0-D3(BJ) against ωB97M-V": {"on_each_member's_sign": {"agree": 3, "disagree": 0}, "on_each_pair's_order": {"agree": 2, "disagree": 0, "too_close_to_tell": 1}, "mean_difference": 0.0833, "mean_absolute_difference_as_percent_of_the_mean_size": 3.9, "mean_absolute_difference_in_changes_between_members_as_percent_of_their_mean_size": 164.3}, "r²SCAN-D4 against ωB97M-V": {"on_each_member's_sign": {"agree": 3, "disagree": 0}, "on_each_pair's_order": {"agree": 2, "disagree": 1}, "mean_difference": -0.0733, "mean_absolute_difference_as_percent_of_the_mean_size": 4.3, "mean_absolute_difference_in_changes_between_members_as_percent_of_their_mean_size": 207.1}, "B2GP-PLYP-D3(BJ) against ωB97M-V": {"on_each_member's_sign": {"agree": 3, "disagree": 0}, "on_each_pair's_order": {"agree": 3, "disagree": 0}, "mean_difference": 0.157, "mean_absolute_difference_as_percent_of_the_mean_size": 6.0, "mean_absolute_difference_in_changes_between_members_as_percent_of_their_mean_size": 7.1}, "CCSD(T) against ωB97M-V": {"on_each_member's_sign": {"agree": 3, "disagree": 0}, "on_each_pair's_order": {"agree": 1, "disagree": 0, "too_close_to_tell": 2}, "mean_difference": -0.01, "mean_absolute_difference_as_percent_of_the_mean_size": 1.7, "mean_absolute_difference_in_changes_between_members_as_percent_of_their_mean_size": 78.6}}}, {"quantity": "the threshold at 0 K of dissociative ionisation, in eV", "methods_and_checks": ["A threshold is the least energy that an electron has to bring for the parts at rest, with no barrier or resonance calculated, and a negative one means that the step gives out energy. Single points in PySCF, in a triple-zeta basis with diffuse functions (quadruple zeta for CCSD(T)), on ωB97X-D3(BJ) structures, with a shared spin–orbit shift and, unless the value is vertical, zero-point energy. A member may never have been made. Each ion has the lowest form that any start reached. Other isomers weren't searched for, and may lie lower. The check that follows covers only the members that are marked as within it. On 16 measured thresholds of dissociative ionisation (of halomethanes, three hydrides and three carbonyls), ωB97M-V is off by a mean of 0.25 eV (2.1%), which passes the limit of 3% that was set beforehand, as do its trends."], "members": [{"member": "e⁻ + NH → N⁺ + H + 2 e⁻", "ωB97M-V": 17.98, "PBE0-D3(BJ)": 18.16, "r²SCAN-D4": 18.22, "B2GP-PLYP-D3(BJ)": 17.85, "CCSD(T)": 17.83}, {"member": "e⁻ + NHCl → NCl⁺ + H + 2 e⁻", "ωB97M-V": 14.12, "PBE0-D3(BJ)": 14.22, "r²SCAN-D4": 14.21, "B2GP-PLYP-D3(BJ)": 14.07, "CCSD(T)": 14.05}, {"member": "e⁻ + NHCl2 → NCl2⁺ + H + 2 e⁻", "ωB97M-V": 13.38, "PBE0-D3(BJ)": 13.28, "r²SCAN-D4": 13.13, "B2GP-PLYP-D3(BJ)": 13.29, "CCSD(T)": 13.37}], "agreement": {"margin": 0.05, "all methods": {"on_each_member's_sign": {"agree": 3, "disagree": 0}, "on_each_pair's_order": {"agree": 3, "disagree": 0}}, "PBE0-D3(BJ) against ωB97M-V": {"on_each_member's_sign": {"agree": 3, "disagree": 0}, "on_each_pair's_order": {"agree": 3, "disagree": 0}, "mean_difference": 0.06, "mean_absolute_difference_as_percent_of_the_mean_size": 0.8, "mean_absolute_difference_in_changes_between_members_as_percent_of_their_mean_size": 6.1}, "r²SCAN-D4 against ωB97M-V": {"on_each_member's_sign": {"agree": 3, "disagree": 0}, "on_each_pair's_order": {"agree": 3, "disagree": 0}, "mean_difference": 0.0267, "mean_absolute_difference_as_percent_of_the_mean_size": 1.3, "mean_absolute_difference_in_changes_between_members_as_percent_of_their_mean_size": 10.7}, "B2GP-PLYP-D3(BJ) against ωB97M-V": {"on_each_member's_sign": {"agree": 3, "disagree": 0}, "on_each_pair's_order": {"agree": 3, "disagree": 0}, "mean_difference": -0.09, "mean_absolute_difference_as_percent_of_the_mean_size": 0.6, "mean_absolute_difference_in_changes_between_members_as_percent_of_their_mean_size": 1.7}, "CCSD(T) against ωB97M-V": {"on_each_member's_sign": {"agree": 3, "disagree": 0}, "on_each_pair's_order": {"agree": 3, "disagree": 0}, "mean_difference": -0.0767, "mean_absolute_difference_as_percent_of_the_mean_size": 0.5, "mean_absolute_difference_in_changes_between_members_as_percent_of_their_mean_size": 3.0}}}, {"quantity": "the threshold at 0 K of dissociative attachment, with the electron on what remains, in eV", "methods_and_checks": ["A threshold is the least energy that an electron has to bring for the parts at rest, with no barrier or resonance calculated, and a negative one means that the step gives out energy. Single points in PySCF, in a triple-zeta basis with diffuse functions (quadruple zeta for CCSD(T)), on ωB97X-D3(BJ) structures, with a shared spin–orbit shift and, unless the value is vertical, zero-point energy. A member may never have been made. Each ion has the lowest form that any start reached. Other isomers weren't searched for, and may lie lower. Thresholds of attachment aren't checked against measurements."], "members": [{"member": "e⁻ + NHCl → NCl⁻ + H", "note": "In ωB97M-V the form found of NCl⁻ lies 0.07 eV above N and Cl⁻, so it's at best metastable, and a loose complex of those would be lower.", "ωB97M-V": 2.63, "PBE0-D3(BJ)": 2.64, "r²SCAN-D4": 2.63, "B2GP-PLYP-D3(BJ)": 2.59, "CCSD(T)": 2.63}, {"member": "e⁻ + NHCl2 → NCl2⁻ (as loosely held pieces) + H", "note": "NCl2⁻ has 1 stretched or broken N–Cl bond (4.59 Å). Without the long bond, its pieces are NCl (Hirshfeld charge -0.13) and Cl (Hirshfeld charge -0.87). So this value isn't comparable with an intact ion's.", "ωB97M-V": 1.28, "PBE0-D3(BJ)": 1.15, "r²SCAN-D4": 0.95, "B2GP-PLYP-D3(BJ)": 1.14, "CCSD(T)": 1.26}], "agreement": {"margin": 0.05, "all methods": {"on_each_member's_sign": {"agree": 2, "disagree": 0}, "on_each_pair's_order": {"agree": 1, "disagree": 0}}, "PBE0-D3(BJ) against ωB97M-V": {"on_each_member's_sign": {"agree": 2, "disagree": 0}, "on_each_pair's_order": {"agree": 1, "disagree": 0}, "mean_difference": -0.06, "mean_absolute_difference_as_percent_of_the_mean_size": 3.6, "mean_absolute_difference_in_changes_between_members_as_percent_of_their_mean_size": 10.4}, "r²SCAN-D4 against ωB97M-V": {"on_each_member's_sign": {"agree": 2, "disagree": 0}, "on_each_pair's_order": {"agree": 1, "disagree": 0}, "mean_difference": -0.165, "mean_absolute_difference_as_percent_of_the_mean_size": 8.4, "mean_absolute_difference_in_changes_between_members_as_percent_of_their_mean_size": 24.4}, "B2GP-PLYP-D3(BJ) against ωB97M-V": {"on_each_member's_sign": {"agree": 2, "disagree": 0}, "on_each_pair's_order": {"agree": 1, "disagree": 0}, "mean_difference": -0.09, "mean_absolute_difference_as_percent_of_the_mean_size": 4.6, "mean_absolute_difference_in_changes_between_members_as_percent_of_their_mean_size": 7.4}, "CCSD(T) against ωB97M-V": {"on_each_member's_sign": {"agree": 2, "disagree": 0}, "on_each_pair's_order": {"agree": 1, "disagree": 0}, "mean_difference": -0.01, "mean_absolute_difference_as_percent_of_the_mean_size": 0.5, "mean_absolute_difference_in_changes_between_members_as_percent_of_their_mean_size": 1.5}}}]}